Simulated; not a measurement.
{"material": "amorphous Si₅₅Ca₂₀Zr₁₇B₈ oxide", "nominal_atomic_percent": {"B": 2.9, "Ca": 7.25, "O": 63.77, "Si": 19.93, "Zr": 6.16}, "how_its_cells_were_made": "The learned potential PET-MAD-S 1.6 cooled 6 melts of about 100 atoms (starting temperature 3800 to 4400 K) at 100 to 120 K/ps, with its pressure corrected to DFT's, to 45% of their starting temperature, and then to 300 K in a few ps. VASP, in r²SCAN+rVV10 without spin, then relaxed each glass's atoms and volume at 0 K. Springs kept the hot anions from pairing. So fast a quench leaves more disorder than a real glass has, and the composition may really crystallise or unmix.", "cell": "Number 5 of 6. One cell's values scatter about the glass's.", "atoms_in_the_cell": {"B": 2, "Ca": 7, "O": 64, "Si": 20, "Zr": 7}, "structure": {"method": "A learned potential's quench, last relaxed in r²SCAN+rVV10 by our DFT code.", "cubic_cell_side_angstrom": 11.161, "positions_angstrom": {"B": [[3.67, 5.0, 1.39], [3.16, 4.84, 4.65]], "Ca": [[9.39, 2.07, 9.87], [2.99, 7.87, 4.63], [7.35, 7.42, 6.52], [10.6, 1.93, 2.5], [9.38, 9.46, 8.2], [4.59, 10.42, 3.4], [2.31, 2.03, 8.14]], "O": [[0.46, 1.32, 9.37], [4.11, 10.92, 0.06], [1.45, 1.75, 5.9], [7.57, 0.75, 5.91], [7.09, 9.82, 7.49], [6.43, 0.8, 9.0], [4.89, 2.17, 10.54], [2.37, 4.56, 1.45], [0.16, 9.98, 1.55], [6.49, 3.46, 9.19], [2.44, 3.67, 10.13], [7.08, 5.69, 10.64], [1.13, 8.42, 3.21], [4.25, 5.17, 3.98], [7.17, 6.86, 4.36], [4.63, 4.17, 1.03], [2.73, 11.01, 7.06], [4.41, 2.24, 7.89], [10.86, 3.41, 4.63], [9.36, 0.52, 1.08], [11.01, 6.48, 1.98], [2.55, 10.4, 1.93], [0.39, 3.17, 0.68], [7.18, 9.62, 9.98], [8.41, 4.32, 4.39], [6.87, 10.4, 2.68], [3.98, 6.37, 1.61], [0.44, 0.19, 3.65], [2.72, 5.76, 5.63], [0.37, 10.21, 7.93], [1.76, 10.43, 10.31], [8.75, 9.16, 1.0], [11.13, 6.59, 4.61], [5.28, 1.25, 1.83], [9.15, 2.74, 6.5], [9.71, 5.29, 6.35], [9.37, 4.43, 9.91], [2.77, 1.9, 0.92], [10.33, 10.23, 10.26], [5.15, 10.73, 5.91], [9.29, 6.72, 10.93], [9.48, 4.11, 1.91], [4.9, 8.14, 3.47], [8.19, 2.2, 3.04], [1.11, 4.07, 6.75], [6.87, 4.52, 2.23], [7.01, 7.38, 1.83], [9.7, 8.4, 3.44], [9.56, 7.96, 6.45], [5.4, 7.9, 10.98], [7.28, 9.34, 5.1], [0.67, 6.71, 7.05], [7.54, 2.33, 0.31], [2.31, 10.09, 4.43], [10.18, 0.3, 5.85], [4.75, 10.02, 8.5], [8.13, 6.87, 8.65], [2.36, 3.73, 4.42], [2.65, 5.42, 8.23], [9.02, 0.67, 8.17], [2.9, 8.44, 0.3], [3.78, 8.54, 6.53], [0.89, 5.73, 10.35], [3.57, 6.11, 10.36]], "Si": [[8.2, 3.85, 2.84], [0.49, 10.88, 9.4], [9.97, 10.19, 0.72], [4.01, 7.29, 0.21], [6.77, 10.53, 6.02], [5.54, 2.18, 8.96], [9.51, 3.93, 5.49], [1.98, 3.25, 0.5], [2.32, 5.29, 9.79], [9.02, 1.1, 6.63], [1.23, 10.1, 2.93], [4.26, 1.29, 0.59], [1.15, 3.21, 5.36], [2.75, 10.04, 0.33], [1.76, 5.55, 6.93], [10.48, 6.72, 6.11], [6.29, 10.36, 8.87], [8.5, 5.79, 9.78], [10.98, 7.47, 3.23], [4.01, 10.02, 7.02]], "Zr": [[10.59, 5.23, 0.52], [6.35, 3.88, 0.04], [7.41, 7.91, 11.1], [5.74, 6.35, 3.15], [7.77, 8.65, 3.24], [7.38, 0.94, 1.77], [1.01, 10.97, 5.83]]}}, "density": {"method": "The volume that VASP's r²SCAN+rVV10 gave after the learned potential's quench.", "known_error": "It was 4% from the measured density (root mean square) in 45 oxide glasses and dense films.", "g_per_cm3": 3.02}, "thermal_conductivity": {"method": "Calculated by the harmonic theory of Allen and Feldman, in r²SCAN+rVV10 without spin, by our plane-wave PAW DFT code. That relaxed the cell's atoms again at its volume, to 0.003 eV/Å, and found its force constants by perturbation theory, at 500 eV and Γ. They were interpolated to 4×4×4 wavevectors, with the long-ranged forces of the Born charges. A mode's diffusivity sums its couplings to the others by the heat flux, and we gave that sum's delta function a Gaussian's standard deviation of 1.3 meV, which is four spacings of the lower half of the modes. The modes have Bose–Einstein statistics, and the structure is frozen at every temperature. Anharmonicity, the long free paths of sound waves, any electrons' heat and a film's interfaces are left out.", "known_error": "It usually reads low, and it failed its check on films. For about 55 bulk oxide glasses at room temperature, it gave a median 0.8 of the measured value, and 0.65 to 1.1 for eight in ten. About a quarter of those were measured as diffusivities, which we multiplied by our own heat capacities. For 19 oxide and nitride films the median was 0.8 too, but that range was 0.5 to 1.6, and it predicted the changes between one laboratory's films no better than assuming none. In–Zn and In–Ga–Zn oxides read 0.45 to 0.75, and no oxide of Hf or Zr could be checked. Other temperatures are nearly unchecked, and the cold values can be much lower still, as Si₃N₄'s was at 100 K.", "cautions": ["Some of these results are doubtful; see the notes after them."], "at_300_k_w_per_m_k": 0.754, "along_x_y_and_z_at_300_k_w_per_m_k": [0.757, 0.744, 0.761], "by_temperature_w_per_m_k": {"100 K": 0.415, "150 K": 0.552, "200 K": 0.643, "250 K": 0.707, "300 K": 0.754, "400 K": 0.818, "500 K": 0.857, "600 K": 0.883}, "notes_on_the_results": {"cautions": ["In this cell, some interpolated modes away from Γ are imaginary, and are left out."]}}, "dielectric_response": {"method": "Perturbation theory in r²SCAN+rVV10 by our DFT code, on a shifted 2×2×2 mesh, with the ions' part from the harmonic modes at Γ. One soft mode can dominate that part in a cell.", "known_error": "These weren't themselves checked against measurements. In 356 oxide cells both constants were a median 2% above those of a method in VASP, whose static constant erred by about 25% against measured oxides. That one was 1.6 to 1.8 times too high for five of nine films with much La or Zr, and only 0.4 to 0.6 of the four highest measured constants, those of Nb₂O₅, SrTa₂O₆, LaLuO₃ and a bismuth borate.", "electronic_dielectric_constant": 2.77, "static_dielectric_constant": 8.93, "mean_born_charges_e": {"B": 2.45, "Ca": 2.4, "O": -1.87, "Si": 3.29, "Zr": 4.57}}, "run_times": ["r²SCAN+rVV10 relaxation, perturbation theory with a field and Allen–Feldman sums in our DFT code (100 atoms): 539 s on 16 vCPUs (AMD EPYC)."]}